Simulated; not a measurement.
{"formula": "HfVMn", "space_group": "Amm2", "property": "orbital make-up of the electronic states", "method": {"name": "r²SCAN, with Löwdin's projections of the states", "program": "our DFT code", "known_error": "In our tests on 61 crystals, our DFT code and VASP agreed within 0.05 eV on a centre and 1 point on a share nine times in ten, but another choice of orbitals often changes a share by 10 to 60% of itself, and typically moves a centre by 0.1 eV, or by 0.3 for an early metal's d and 0.7 for a metal's p."}, "notes": ["Our DFT code projects the states on free atoms' orbitals, made orthogonal by Löwdin's method, and our own script averages over energy, so counts and shares are approximate.", "A shell's centre is the mean energy of the middle 80% of its filled states, over all its element's atoms, and its marks are the means around their 10% and 90% points. Its count includes its share of the bonds, so a formally empty shell has one too.", "Energies are from the Fermi level, and states are counted down to −12 eV, or −17 for Hf 5d and V 3d. A shell may have gaps between its marks, so its centre is a mean and needn't be a level. Weight in a distant band can pull a mark far out, and the centre too.", "Densities of states are of both spins, and are converged to about 5%, except beside narrow peaks and in dips. Those at the Fermi level are averaged over about 0.1 eV, so beside a steep edge they take in its tail.", "The rest of the states lies in shells that aren't named, such as most elements' outer s, or in no orbital, as between the atoms. Most metals' empty p shells aren't projected on, so their neighbours' counts and shares take in part of that weight.", "These states are calculated without spin–orbit coupling, which would split Hf 5d.", "The remaining notes are on the crystal's structure and ground state.", "r²SCAN can give a metal moments that are too large, or that the real one lacks, and can choose the wrong order."], "caution": "The crystal's structure or ground state is in some doubt; see the notes after the results.", "structure": {"cell": {"a": 8.213, "b": 5.182, "c": 8.919}, "sites": [["Hf", "4c", 0.1886, 0, 0], ["Hf", "4c", 0.3153, 0, 0.3311], ["V", "4c", 0.2557, 0, 0.6685], ["V", "4d", 0, 0.2411, 0.2544], ["Mn", "2a", 0, 0, 0.499], ["Mn", "2b", 0.5, 0, 0.8408], ["Mn", "4e", 0.5, 0.247, 0.0823]], "relaxed_in": "r²SCAN", "starting_structure": "a guess, made by putting other elements into a known structure and scaling its cell"}, "values": {"filled_shells": {"Hf 5d": {"electrons_per_atom": 3.2, "centre_eV": -1.62, "lower_mark_eV": -3.7, "upper_mark_eV": -0.3}, "V 3d": {"electrons_per_atom": 4.0, "centre_eV": -1.33, "lower_mark_eV": -3.0, "upper_mark_eV": -0.3}, "Mn 3d": {"electrons_per_atom": 5.8, "centre_eV": -2.16, "lower_mark_eV": -3.5, "upper_mark_eV": -0.6}}, "states_at_the_fermi_level_per_eV_per_atom": 0.92, "mean_states_per_eV_per_atom_in_ranges_from_the_fermi_level": {"−1.5 to 0 eV": 1.44, "−0.3 to 0 eV": 1.28, "0 to 0.3 eV": 0.77, "0 to 1.5 eV": 0.84}, "shares_at_the_fermi_level_percent": {"V 3d": 31, "Hf 5d": 28, "Mn 3d": 25, "the rest": 16}, "states_at_the_fermi_level_per_eV_per_atom_of_its_element": {"Hf 5d": 0.78, "V 3d": 0.85, "Mn 3d": 0.69}}, "ground_state": {"method": "r²SCAN", "program": "our DFT code", "energy_above_hull_meV_per_atom": 58, "magnetic_order": "antiferromagnetic", "kind_of_order_is_decided_in_this_method": false}, "notes_on_the_results": {"notes": ["Within 1.5 eV of the Fermi level the density of states, per eV and atom and averaged over about 0.1 eV, is highest (1.78) at −0.70 eV. It stays above half of that from −2.83 to +0.03 eV, which reaches beyond those 1.5 eV. Within 1.5 eV of the Fermi level it is lowest (0.62) at +0.65 eV.", "The remaining notes are on the crystal's structure and ground state.", "The crystal lies 58 meV per atom above another structure of this formula, one from OQMD in space group Imma.", "The magnetic order is undecided, since the lowest states are too close to rank with confidence.", "Against the structure on which the magnetic orders were first compared, the lowest one's relaxation strains the crystal by up to 2.1%."]}, "run_times": {"this_property": ["Our DFT code, r²SCAN single point with density of states (24 atoms, 140 k-points, 832-point k-mesh for the density of states, spin-polarised): 21 min on 16 vCPUs (Intel Xeon)."]}}